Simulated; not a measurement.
{"subject": "Segregation of Cl to the coincidence interface of Mo(110) with N-terminated wurtzite AlN(000-1)", "series": ["Guests at the coincidence interface of Mo(110) with N-terminated wurtzite AlN(000-1), in which the guest changes", "Cl at the interfaces of Mo (bcc), in which the other material or the faces that meet changes"], "method": "Plane-wave PAW r²SCAN, at a cutoff of 510 eV, with no spin–orbit coupling, zero-point energy or entropy. The periodic cell has 152 sites and one guest for every 0.84 nm² of the interface, 8.2 Å from its images. Its size is fixed, and its second interface, whose atoms are held, is 13.3 Å away across the Mo. The learned potential PET-MAD proposed forms at the interface from 72 starts. r²SCAN relaxed 8 of those forms, mostly the likeliest to be lowest. The perfect crystal, in a cell of 128 sites, was searched likewise. The starts had the guest both on sites and in holes, and an atom that it replaces goes to the perfect crystal. A guest beside a vacancy wasn't tried, and a large one may lie lower there. Nor was it tried on the sites of the AlN or inside that, where it may lie lower. Relaxations ran to 0.015 eV/Å, looser than the program's default, on 5 k-points with a Gaussian smearing of 0.25 eV. Each energy is a single point on 30 k-points, at a smearing of 0.15 eV, with a search for lower electronic states, extrapolated to no smearing. In those the program solves a few k-points and interpolates to the rest, which isn't its default, and the search's trials take a coarser mesh. The other cells' meshes are about as dense. The other methods are such single points on r²SCAN's lowest structures, scaled to their own volume of Mo: PBEsol (480 eV, lengths × 0.9932) and RPBE (480 eV, lengths × 1.008). Neighbours are an element's atoms up to 1.25 times as far as its nearest. A segregation energy is a form's energy less that of the guest's lowest form in the perfect crystal, so a negative one means that the interface binds it. Whether the guest would dissolve or precipitate isn't tested.", "known_errors": "In our tests on 6 cases at interfaces, twice the area moved the lowest segregation energy by 0.04 eV on average (8% of the mean size, and at most 0.11 eV), and the change in the work of separation by 0.07 eV on average (8% of the mean size, and at most 0.18 eV). Harder searches on other potentials found a form over 0.05 eV lower, in the bulk or at the interface, in none of 20 random cases, and on the faces in 4 of 20. None of those tests had a compound wire or SiO2. ", "lab_check": "Too few measurements could be compared to pass or fail our segregation energies at interfaces. Against the only one, a loosely measured enthalpy at Al's interface with Al₂O₃, r²SCAN bound the guest too weakly, by 57% of the measured size.", "clean_interface": {"method": "r²SCAN", "surface_cells_of_wire_and_partner": [6, 5], "angle_between_their_shortest_lattice_vectors_deg": 19.5, "wire_strain_percent": 0, "partner_principal_strains_percent": [1.4, -0.6], "wire_thickness_A": 13.3, "partner_thickness_A": 10.4, "wire_atoms_in_a_full_layer": 12, "wire_atoms_added_at_the_interface": 0, "wires_outer_layers": [{"atoms": 12, "spacing_from_the_partners_first_layer_A": 2.01}], "pairs_across_the_interface": {"Mo-Al": {"shortest_A": 2.73, "within_3.3_A": {"pairs_per_nm2": 21.4, "mean_A": 2.97}}, "Mo-N": {"shortest_A": 2.14, "within_2.7_A": {"pairs_per_nm2": 21.4, "mean_A": 2.39}}}, "work_of_separation_J_m2": 4.03, "work_of_parting_one_layer_within_the_wire_J_m2": 5.54, "found_by": "learned potentials' searches over translations and the number of the wire's atoms, with the lowest forms relaxed in r²SCAN. The orientation and termination were chosen, and the interface was kept sharp."}, "in_the_perfect_crystal": [{"form": "in place of Mo", "r²SCAN": {"site_without_the_guest": {"neighbours": "14 Mo at a mean 2.91 Å", "Voronoi_volume_A3": 15.6}, "guest_off_that_site_A": 0.47, "guest_to_neighbours_A": {"Mo": [2.49, 2.49, 2.49, 2.49, 2.77, 3.04, 3.05, 3.05, 3.05]}, "guest_Voronoi_volume_A3": 15.7, "largest_move_of_the_host_A": 0.09, "guest_Bader_charge_e": -0.8}}], "at_the_interface": [{"form": "in place of Mo, 1.0 Å from the plane", "such_places_per_nm2": 2.37, "r²SCAN": {"site_without_the_guest": {"neighbours": "2 N at a mean 2.47 Å, 9 Mo at a mean 2.85 Å and 1 Al at a mean 2.73 Å", "Voronoi_volume_A3": 14.8}, "guest_off_that_site_A": 0.33, "guest_to_neighbours_A": {"Mo": [2.45, 2.47, 2.55, 2.65, 2.87, 2.88, 2.97, 3.06], "N": [2.79, 2.87, 3.25], "Al": [2.82]}, "guest_Voronoi_volume_A3": 15.1, "largest_move_of_the_host_A": 0.18, "guest_Bader_charge_e": -0.78, "segregation_energy_eV": -2.85}}, {"form": "in place of Mo, 1.0 Å from the plane", "such_places_per_nm2": 2.37, "r²SCAN": {"site_without_the_guest": {"neighbours": "2 N at a mean 2.50 Å, 10 Mo at a mean 2.88 Å and 2 Al at a mean 3.09 Å", "Voronoi_volume_A3": 14.8}, "guest_off_that_site_A": 0.47, "guest_to_neighbours_A": {"Mo": [2.45, 2.46, 2.52, 2.61, 2.73, 3.04], "N": [2.78, 2.85, 3.36], "Al": [3.01, 3.58, 3.64]}, "guest_Voronoi_volume_A3": 15.3, "largest_move_of_the_host_A": 0.22, "guest_Bader_charge_e": -0.75, "segregation_energy_eV": -2.73}}, {"form": "in place of Mo, 1.0 Å from the plane", "such_places_per_nm2": 2.37, "r²SCAN": {"site_without_the_guest": {"neighbours": "2 N at a mean 2.58 Å, 10 Mo at a mean 2.89 Å and 3 Al at a mean 3.22 Å", "Voronoi_volume_A3": 15.0}, "guest_to_neighbours_A": {"Mo": [2.45, 2.48, 2.52, 2.54, 2.9, 2.99, 3.02, 3.02], "N": [2.77, 2.98, 3.18], "Al": [3.2, 3.36, 3.63]}, "guest_Voronoi_volume_A3": 15.3, "largest_move_of_the_host_A": 0.25, "guest_Bader_charge_e": -0.75, "segregation_energy_eV": -2.45}}, {"form": "in place of Mo, 1.0 Å from the plane (the tightest site)", "such_places_per_nm2": 2.37, "r²SCAN": {"site_without_the_guest": {"neighbours": "2 N at a mean 2.46 Å, 10 Mo at a mean 2.87 Å and 1 Al at a mean 2.76 Å", "Voronoi_volume_A3": 14.7}, "guest_to_neighbours_A": {"Mo": [2.41, 2.45, 2.49, 2.64, 3.0], "N": [2.82, 2.86, 3.28], "Al": [2.84]}, "guest_Voronoi_volume_A3": 15.3, "largest_move_of_the_host_A": 0.33, "guest_Bader_charge_e": -0.76, "segregation_energy_eV": -2.3}}, {"form": "in place of Mo, 0.9 Å from the plane", "such_places_per_nm2": 2.37, "r²SCAN": {"site_without_the_guest": {"neighbours": "1 N at a mean 2.19 Å, 9 Mo at a mean 2.84 Å and 3 Al at a mean 3.22 Å", "Voronoi_volume_A3": 15.1}, "guest_off_that_site_A": 0.6, "guest_to_neighbours_A": {"Mo": [2.4, 2.46, 2.56, 2.57], "N": [2.58], "Al": [3.04, 3.22, 3.3]}, "guest_Voronoi_volume_A3": 16.8, "largest_move_of_the_host_A": 0.57, "guest_Bader_charge_e": -0.74, "segregation_energy_eV": -2.21}}, {"form": "in place of Mo, 1.0 Å from the plane", "such_places_per_nm2": 2.37, "r²SCAN": {"site_without_the_guest": {"neighbours": "1 N at a mean 2.14 Å and 10 Mo at a mean 2.88 Å", "Voronoi_volume_A3": 15.0}, "guest_off_that_site_A": 0.42, "guest_to_neighbours_A": {"Mo": [2.43, 2.58, 2.61, 2.71, 2.85, 3.0], "N": [2.66, 3.18], "Al": [3.02, 3.5, 3.76]}, "guest_Voronoi_volume_A3": 16.1, "largest_move_of_the_host_A": 0.47, "guest_Bader_charge_e": -0.75, "segregation_energy_eV": -1.9}}, {"form": "in place of Mo, 3.2 Å from the plane (the roomiest site)", "such_places_per_nm2": 2.37, "r²SCAN": {"site_without_the_guest": {"neighbours": "14 Mo at a mean 2.90 Å", "Voronoi_volume_A3": 15.6}, "guest_off_that_site_A": 0.51, "guest_to_neighbours_A": {"Mo": [2.34, 2.46, 2.63, 2.67, 2.86, 2.86, 2.87, 2.88]}, "guest_Voronoi_volume_A3": 15.7, "largest_move_of_the_host_A": 0.18, "guest_Bader_charge_e": -0.8, "segregation_energy_eV": 0.05}}], "lowest_form": {"segregation_energy_eV": {"r²SCAN": -2.85, "PBEsol": -2.47, "RPBE": -2.57}, "agreement": "The methods agree on the sign. In r²SCAN, PBEsol and RPBE the interface binds the guest. They span 0.38 eV, or 13% of the largest."}, "cohesion": {"method": "The cell is parted between its two materials by 13 Å of vacuum, with a dipole correction, and relaxed. The change in the work of separation is the guest's energy on the faces less that in its lowest form at the interface (Rice and Wang's measure), so a positive one strengthens it and a negative one embrittles it. This is ideal brittle parting, with no plasticity, and it matters only as far as the guest gathers there. r²SCAN relaxed 5 forms on the faces, all but one from the potential. The two materials stay joined at the cell's second interface.", "lab_check": "This sort missed its lab check, of the sign of a guest's effect on adhesion. With the guest in the lowest form that counted on either face, r²SCAN (in some cases r²SCAN+rVV10) had the right sign in 12 of 13 cases where it lowers a measured adhesion, and in 6 of 11 where it raises one (3 of 11 before we found values on oxides' faces unsound, and stopped counting them). With the guest kept on the wire's face those were 9 of 13 and 9 of 11. Most of the measurements are loose, and a bare face can be far more reactive than a real one.", "doubts": ["Some of these results are doubtful; see the notes after them."], "with_the_guest_on_the_face_of_the_wire": {"form": "added, 1.9 Å beyond the outermost plane of the face of Mo", "r²SCAN": {"guest_to_neighbours_A": {"Mo": [2.5, 2.58, 2.58]}, "largest_move_of_the_host_A": 0.1, "guest_Bader_charge_e": -0.65, "change_in_work_function_eV": -0.05, "segregation_energy_eV": -6.27}, "change_in_work_of_separation_eV_per_guest": {"r²SCAN": -3.42, "PBEsol": -3.22, "RPBE": -3.34}}, "with_the_guest_on_the_face_of_the_other_material": {"form": "added, 1.8 Å beyond the outermost plane of the face of AlN", "r²SCAN": {"guest_to_neighbours_A": {"N": [1.79]}, "largest_move_of_the_host_A": 0.12, "guest_Bader_charge_e": -0.06, "change_in_work_function_eV": 0.1}}, "notes_on_the_results": {"doubts": ["In r²SCAN, PBEsol and RPBE, on the faces, the cell without the guest is magnetic, and the guest can change its moments."]}}, "structure": {"about": "The lowest form at the interface, relaxed in r²SCAN, in Å, from the guest outwards. The interface is normal to z.", "cell": [[-2.729, 7.718, 0.0], [-10.914, 0.0, 0.0], [-1.044, -0.661, 23.784]], "atoms": "Cl 0.00 0.00 0.00; Mo 0.95 1.19 -1.93; Mo -0.91 -1.36 -1.85; Mo -0.89 2.38 0.25; Mo 2.64 -0.11 0.21; N -0.45 1.47 2.33; Al 0.45 -0.16 2.78; Mo -2.86 -0.06 0.27; N -0.44 -1.83 2.17; Mo 0.97 -2.70 0.24; Mo -1.85 1.23 -1.96; Mo 1.86 -1.44 -1.95; N 2.28 -0.14 2.32; Mo 2.03 2.64 0.30; Mo -1.84 -2.77 0.33; N -3.08 -0.17 2.40; Al -2.21 1.38 2.93; Al -2.21 -1.73 2.90; Mo 0.01 -0.08 -4.14; Al 0.47 2.96 2.90; Mo 0.04 3.74 -1.92; Mo -3.48 2.50 0.28; Mo 3.65 1.22 -1.93; Mo -3.64 -1.38 -1.89; N 2.27 2.91 2.39; Al 0.48 -3.30 2.90; Mo 3.58 -2.65 0.29; N 2.30 -3.18 2.22; Al 3.22 1.36 2.87; Al 3.22 -1.65 2.87; N 0.50 -0.18 4.72; N -3.20 2.87 2.39; Mo -0.91 2.49 -4.15; Mo -2.72 -0.09 -4.17; Mo 2.73 -0.08 -4.18; Mo 0.91 -2.66 -4.15; Mo -2.70 3.79 -1.91; N -3.18 -3.25 2.20; Mo 2.76 3.80 -1.91; Mo -4.55 1.20 -1.95; Mo 4.55 -1.36 -1.95; Mo 1.83 2.49 -4.17; Mo -4.51 -2.61 0.24; Mo -1.81 -2.65 -4.14; Mo 5.34 -0.09 0.26; N -2.21 1.37 4.82; N -2.20 -1.73 4.78; Al -0.40 1.38 5.36; N 0.51 2.94 4.79; Al -0.40 -1.71 5.37; Al -4.89 -0.17 2.90; N 5.08 -1.71 2.13; N 0.53 -3.26 4.78; Al 2.31 -0.17 5.34; N 3.25 1.37 4.78; N 3.26 -1.71 4.75; Mo -3.63 2.49 -4.16; Mo 3.64 -2.66 -4.15; Al -3.13 -0.18 5.37; N -5.89 1.34 2.24; Al -4.99 2.90 2.88; Al 2.32 2.92 5.35; Mo 0.91 1.20 -6.38; Mo -0.91 -1.37 -6.39; Mo 4.55 2.50 -4.15; Al 2.33 -3.24 5.38; Mo -6.28 2.43 0.25; Mo -1.82 1.20 -6.38; Mo 1.81 -1.36 -6.38; Mo 5.46 -0.08 -4.15; Al -3.14 2.91 5.37; N -4.95 -0.18 4.78; Mo -5.42 3.78 -1.93; Al -3.13 -3.26 5.38; Al 5.94 -3.27 2.88; N -0.39 1.37 7.26; Mo -0.01 3.78 -6.38; Mo 3.64 1.20 -6.38; Mo -3.64 -1.37 -6.37; N -0.41 -1.71 7.27; N -4.97 2.92 4.77; Al 5.05 -1.71 5.39; N 2.31 -0.19 7.25; Al 0.51 -0.17 7.87; Mo -2.73 3.78 -6.38; Mo 2.73 3.78 -6.38; N -3.14 -0.19 7.27; Mo -4.55 1.21 -6.38; Mo 4.55 -1.37 -6.39; Mo 6.37 -2.65 -4.15; Al -5.87 1.37 5.38; N 2.33 2.92 7.25; Al -2.21 1.36 7.83; N 2.33 -3.25 7.26; N 5.98 -3.24 4.77; Al -2.21 -1.73 7.88; Al 0.53 2.92 7.85; N -3.13 2.92 7.26; Al 0.53 -3.26 7.86; N -3.13 -3.26 7.26; Al 3.24 1.36 7.83; Mo -0.01 -0.09 -8.61; Al 3.24 -1.72 7.88; Mo -0.91 2.50 -8.59; N 5.05 -1.72 7.27; Mo -2.72 -0.09 -8.62; Mo 2.73 -0.09 -8.62; Mo 0.88 -2.65 -8.63; Mo 1.80 2.49 -8.60; Mo -1.83 -2.64 -8.61; Mo -5.46 3.78 -6.39; Al -4.94 -0.17 7.87; N -5.86 1.37 7.26; Mo -3.66 2.49 -8.60; Mo 3.62 -2.64 -8.61; Al -4.93 2.92 7.86; N 0.52 -0.17 9.77; Mo 4.54 2.50 -8.59; N -2.20 1.34 9.72; N -2.19 -1.74 9.80; Mo 5.44 -0.09 -8.62; N 0.56 2.92 9.75; N 0.56 -3.27 9.74; N 3.26 1.34 9.72; Al 5.98 -3.26 7.86; N 3.26 -1.74 9.80; Al -0.41 1.40 10.38; Al -0.38 -1.73 10.40; Al 2.32 -0.20 10.39; Al -3.14 -0.20 10.39; Mo 0.92 1.19 -10.78; N -4.94 -0.17 9.77; Mo -1.80 1.27 -10.76; Mo -0.94 -1.33 -10.89; Mo 1.79 -1.40 -10.78; Mo 6.34 -2.65 -8.63; Al 2.39 2.89 10.38; Al 2.35 -3.29 10.43; Al -3.07 2.89 10.38; N -4.90 2.92 9.75; Al -3.11 -3.29 10.43; Mo -0.06 3.72 -10.80; Mo 3.66 1.27 -10.76; Mo -3.67 -1.40 -10.78; Al 5.08 -1.73 10.40; Mo 2.66 3.79 -10.76; Mo -2.80 3.79 -10.76; Mo -4.54 1.19 -10.78; Mo 4.52 -1.33 -10.89; N 6.02 -3.27 9.74; Al -5.87 1.40 10.38; Mo -5.52 3.72 -10.80"}, "run_times": ["relaxations with the learned potential PET-MAD, which propose the guest's sites, 3 runs (128 to 152 atoms): 167 to 401 s each on 16 vCPUs (AMD EPYC).", "r²SCAN relaxation, 17 runs (128 to 153 atoms): 151 to 1,271 s each on 8 vCPUs (AMD EPYC, Intel Xeon).", "r²SCAN single point, with a search for lower electronic states, in the DFT code, 13 runs (128 to 153 atoms): 35 to 123 s each on one H200.", "PBEsol stresses of the perfect crystal, for its lattice, in the DFT code (1 atoms): 5 s on 16 vCPUs (AMD EPYC).", "PBEsol single point, with a search for lower electronic states, in the DFT code (128 atoms): 30 s on one H100.", "PBEsol single point, with a search for lower electronic states, in the DFT code (128 atoms): 269 s on 16 vCPUs (AMD EPYC).", "RPBE stresses of the perfect crystal, for its lattice, in the DFT code (1 atoms): 4 s on 16 vCPUs (AMD EPYC).", "RPBE single point, with a search for lower electronic states, in the DFT code (128 atoms): 21 s on one H100.", "RPBE single point, with a search for lower electronic states, in the DFT code (128 atoms): 164 s on 16 vCPUs (AMD EPYC).", "PBEsol single point, with a search for lower electronic states, in the DFT code, 5 runs (152 to 153 atoms): 22 to 75 s each on one H200.", "RPBE single point, with a search for lower electronic states, in the DFT code, 5 runs (152 to 153 atoms): 24 to 88 s each on one H200.", "r²SCAN relaxation, 4 runs (152 to 153 atoms): 28 to 42 s each on one H200.", "r²SCAN relaxation, 2 runs (153 atoms): 1,887 to 2,441 s each on 16 vCPUs (AMD EPYC, Intel Xeon).", "r²SCAN relaxation, 2 runs (152 to 153 atoms): 70 to 72 s each on one H100.", "r²SCAN single point, with a search for lower electronic states, in the DFT code (153 atoms): 1,658 s on 32 vCPUs (AMD EPYC).", "PBEsol single point, with a search for lower electronic states, in the DFT code (153 atoms): 1,473 s on 32 vCPUs (Intel Xeon).", "RPBE single point, with a search for lower electronic states, in the DFT code (153 atoms): 679 s on 32 vCPUs (AMD EPYC)."]}